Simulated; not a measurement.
{"formula": "Cs2Cu2IrO6", "space_group": "R-3m", "property": "plasma frequency and Fermi velocity", "method": {"name": "r²SCAN+U (U = 3 eV on Cu)", "program": "The DFT code and BoltzTraP2 26.3.1", "known_error": "In our tests on 28 metals, its plasma frequencies missed the measured ones by 13% in the median and were mostly too high, most of all in the magnets Fe and FeSn, at 1.7 and 2.6 times the measured."}, "notes": ["BoltzTraP2 interpolated the bands from 1024 irreducible k-points. The sums over the Fermi surface are at 300 K, without spin–orbit coupling. The plasma frequency is Drude's, unscreened. All electrons are taken to have one mean free path λ, which isn't calculated. Correlations that make electrons heavier are left out.", "These figures depend on the U, and this method can leave a real Mott insulator metallic.", "These are the figures of the magnetic order that is given, and can change much with that order.", "The remaining notes are on the crystal's structure and ground state.", "r²SCAN+U can choose the wrong magnetic order, or give one to a crystal that really has none."], "caution": "The crystal's structure or ground state is in some doubt; see the notes after the results.", "values": {"plasma_frequency_eV": 2.01, "rms_fermi_velocity_1e5_m_per_s": 2.75, "resistivity_times_mean_free_path_1e-16_ohm_m2": 36.2, "lowest_plasma_frequency_eV": 0.51, "highest_plasma_frequency_eV": 2.43, "resistivity_times_mean_free_path_along_best_axis_1e-16_ohm_m2": 25.0, "resistivity_times_mean_free_path_along_worst_axis_1e-16_ohm_m2": 358}, "structure": {"cell": {"a": 5.836, "c": 18.475}, "sites": [["Cs", "6c", 0, 0, 0.2122], ["Cu", "6c", 0, 0, 0.3846], ["Ir", "3a", 0, 0, 0], ["O", "18h", 0.1519, 0.8481, 0.0611]], "relaxed_in": "r²SCAN+U (U = 3 eV on Cu)", "starting_structure": "a calculated one from the Alexandria database"}, "ground_state": {"method": "r²SCAN+U", "program": "dft", "energy_above_hull_meV_per_atom": 110, "magnetic_order": "antiferromagnetic", "kind_of_order_is_decided_in_this_method": false}, "notes_on_the_results": {"notes": ["The plasma frequency is 2.43 eV in the ab plane and 0.51 along c, with a root mean square of 2.01. On their own k-mesh, these sums have 0.34 states per eV and atom at the Fermi level.", "The resistivity times λ is 25.0 × 10⁻¹⁶ Ω m² in the ab plane and 358 along c, with a harmonic mean of 36.2.", "The remaining notes are on the crystal's structure and ground state.", "The magnetic order is undecided, since the lowest states are too close to rank with confidence.", "The crystal comes out as a metal with its U, which suits insulators: a U favours moments, and an order of charges or orbitals that would open a gap can be missed.", "Spin–orbit coupling takes the ground state's density of states at the Fermi level from 0.34 to 0.43 per eV per atom."]}, "run_times": {"this_property": ["r²SCAN+U single point with band energies, 8 runs (11 atoms, 675 k-points, spin-polarised): from 51 s (bands at 55 k-points) to 1.7 min (bands at 512 k-points) on 16 vCPUs (Intel Xeon), summing to 10 min.", "BoltzTraP2, band interpolation and Boltzmann transport, 4 runs (11 atoms, 10 bands): from 4 s (366 irreducible k-points) to 6 s (1,024 irreducible k-points) on 4 vCPUs (AMD EPYC), summing to 21 s.", "Together these used 2.8 vCPU-hours."]}}